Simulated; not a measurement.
{"formula": "RbKLi2Se2", "space_group": "P4mm", "property": "band gap", "method": {"name": "HSE06, without phonons or spin–orbit coupling, but for the values that name the coupling", "program": "dft", "known_error": "In our tests on 150 semiconductors to which it gave 1 to 4 eV, HSE06 missed the measured gap by 0.3 eV on average, and was up to about 1 eV too narrow in ionic ones."}, "notes": ["The change that spin–orbit coupling makes to the gap is from HSE06 made self-consistent with it.", "In our tests on 16 gaps under 4 eV, HSE06 with the coupling was 0.2 eV narrower than measured on average, and it can be 1 eV narrower in an ionic crystal."], "values": {"band_gap_eV": 3.44, "gap_type": "indirect", "valence_top_at": "Z", "conduction_bottom_at": "Γ", "least_direct_gap_eV": 3.49, "least_direct_gap_at": "Γ", "band_gap_with_spin_orbit_eV": 3.31, "least_direct_gap_with_spin_orbit_eV": 3.36}, "structure": {"cell": {"a": 4.524, "c": 7.343}, "sites": [["Rb", "1a", 0, 0, 0], ["K", "1b", 0.5, 0.5, 0.3209], ["Li", "2c", 0.5, 0, 0.6538], ["Se", "1a", 0, 0, 0.4659], ["Se", "1b", 0.5, 0.5, 0.8386]], "relaxed_in": "r²SCAN+rVV10", "starting_structure": "a calculated one from the Open Quantum Materials Database"}, "ground_state": {"method": "r²SCAN+rVV10", "program": "dft", "energy_above_hull_meV_per_atom": 5, "band_gap_eV": 3.03, "magnetic_order": "none"}, "run_times": {"this_property": ["HSE06 single point (6 atoms, 32 k-points): 8 s on 16 vCPUs (Intel Xeon).", "r²SCAN+SOC single point with band energies (6 atoms, 36 k-points, with a search for the band edges over many further k-points): 8 s on 16 vCPUs (Intel Xeon).", "HSE06+SOC single point (6 atoms, 32 k-points): 46 s on 16 vCPUs (Intel Xeon).", "r²SCAN single point, 2 runs (6 atoms): 8 s (75 k-points) and 10 s (256 k-points) on 4 vCPUs (Intel Xeon).", "r²SCAN single point with band energies, 2 runs (6 atoms, 75 k-points): 9 s (bands at 11 k-points) and 16 s (bands at 63 k-points) on 4 vCPUs (Intel Xeon).", "Together these used 19 vCPU-minutes."]}}